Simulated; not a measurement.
{"formula": "CaAgZn", "space_group": "Ima2", "property": "optical response and colour of a metal", "method": {"name": "r²SCAN", "program": "dft", "known_error": "In our tests on 21 metals, its reflectance near 633 nm missed the measured one by 4 percentage points in the median, but by 19 to 28 in copper, TiN and AuAl₂, and in an earlier test by 38 in VN."}, "notes": ["The spectrum is that of independent particles, without local fields or spin–orbit coupling. The free electrons' damping isn't calculated, but taken as 0.1 eV. The transitions between bands are smeared by 0.1 eV, and their lifetimes, which would smooth peaks and dips, are left out.", "A reflectance is a flat surface's at normal incidence, and the colour is that of its mirror reflection in daylight. They and ε are means over polarisations. The film is free-standing and has that mean ε, and the sunlight is AM1.5G. The sphere is far smaller than the wavelength, and a value for a range is a mean over photon energy.", "r²SCAN puts the filled d bands of Ag too high, so any transitions from them begin too low, in a true metal by some tenths of an eV.", "The lowest plasmon is taken as the first energy at which ε₁ rises through zero with an ε₂ under 2, or under 5 if that zero is sharp. The strongest peak of energy loss can lie far higher. Over 8 eV ε₁ often grazes zero, so the plasmon can be many eV wide, and another zero could have counted. Its energy hasn't been tested against measurement."], "structure": {"cell": {"a": 4.643, "b": 7.732, "c": 7.267}, "sites": [["Ca", "4b", 0.25, 0.1986, 0], ["Ag", "4b", 0.25, 0.6011, 0.1958], ["Zn", "4b", 0.25, 0.5754, 0.8165]], "relaxed_in": "r²SCAN", "starting_structure": "a calculated one from the Open Quantum Materials Database"}, "values": {"unscreened_plasma_energy_of_free_electrons_eV": 4.54, "least_unscreened_plasma_energy_over_polarisations_eV": 3.8, "polarisation_of_plasmon_and_onset": "along a", "lowest_plasmon_eV": 10.43, "interband_onset_eV": null, "reflectance_percent": {"450 nm": 62, "550 nm": 71, "633 nm": 70, "650 nm": 70}, "permittivity_at_633_nm": {"ε1": -13, "ε2": 15}, "interband_ε2": {"0.5 eV": 87, "0.75 eV": 58, "1 eV": 30, "1.25 eV": 32, "1.5 eV": 22, "2 eV": 14, "3 eV": 5.8, "5 eV": 3.3}, "plasmonic_quality_−ε1/ε2_at_633_nm": 0.88, "colour_CIELAB": {"L*": 87, "a*": -3, "b*": 6, "C*": 7}, "sunlight_absorbed_by_an_opaque_piece_percent": 28, "daylight_through_a_10_nm_film_percent": 32, "width_of_hyperbolic_range_eV": 0.0, "absorption_of_a_small_sphere_in_water_um2_per_um3": {"400 to 700 nm": 26, "700 to 1350 nm": 4.4}, "mean_interband_ε2_from_800_to_2500_nm": 42}, "ground_state": {"method": "r²SCAN", "program": "dft", "energy_above_hull_meV_per_atom": 3, "magnetic_order": "none"}, "notes_on_the_results": {"notes": ["The free electrons' plasma energy is 4.54 eV (5.2 along a, 3.8 along b and 4.5 along c). The plasmon is given for light polarised along a, where the crystal conducts best. With the transitions between bands, the lowest plasmon lies at 10.43 eV, where that polarisation's ε₁ rises through zero and ε₂, with the free electrons' part, is 0.79.", "Up to 8 eV, the mean ε₂ of the transitions between bands has a local peak of 4.2 at 5.5 eV. For light polarised along a, the ε₂ of the transitions between bands is already over 1 at 0.3 eV, the lowest energy that is looked at, so no onset is given. A clear window, in which it stays under 1 just above the plasmon, is looked for only where the plasmon lies under 5 eV.", "At 633 nm, by axis, ε is −15 + 12i along a, −14 + 15i along b and −9.6 + 16i along c. Depending on the polarisation, it reflects 75% along a, 71% along b and 64% along c, a contrast of 10 points by the unrounded values.", "Between 0.5 and 5 eV, a small sphere of it in water absorbs with its most prominent peak at 3.94 eV, where its cross-section for each volume is 136 μm² per μm³ and ε is −2.8 + 2.3i for the polarisation that absorbs most. The sphere's plasmon needs ε₁ near −3.5 and a small ε₂.", "From 4.87 eV to 5.51 eV, ε₁ is negative for one polarisation and positive for another. But to count as hyperbolic it has to be larger in size than ε₂ in both, and no such range is 0.05 eV wide. Within that stretch it comes nearest at 5.32 eV, where ε is −0.96 + 4.3i along a, 0.09 + 3.5i along b and 0.63 + 3.7i along c."]}, "run_times": {"this_property": ["r²SCAN single point with independent-particle optics (6 atoms, 500 k-points, 250-point k-mesh for the optics, 90 bands, k·p interpolation between the k-points): 2.1 min on 4 vCPUs (Intel Xeon)."]}}